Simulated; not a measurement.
{"formula": "Ba2SeS", "space_group": "Pmmn", "property": "effective masses", "method": {"name": "r²SCAN+rVV10 without spin–orbit coupling or phonons, as the bare bands' conductivity masses, averaged over each edge's carriers at 300 K", "program": "The DFT code and BoltzTraP2 26.3.1", "known_error": "In our tests against HSE06 with spin–orbit coupling, r²SCAN's mean masses were 8% off for the electrons of 12 semiconductors and 13% off for the holes of nine, which were mostly too light."}, "notes": ["A carrier's mass is the harmonic mean over directions.", "The distance to the next band is the least at one k-point, among the states within 0.1 eV of the edge.", "Coordinates of k are in the reciprocal axes of the conventional cell.", "The remaining notes are on the crystal's structure and ground state.", "The gap in r²SCAN+rVV10 is typically 20 to 30% too narrow, by our tests."], "structure": {"origin_choice": 2, "cell": {"a": 4.592, "b": 6.507, "c": 9.196}, "sites": [["Ba", "2a", 0.25, 0.25, 0.1181], ["Ba", "2a", 0.25, 0.25, 0.632], ["Se", "2b", 0.25, 0.75, 0.6264], ["S", "2b", 0.25, 0.75, 0.1232]], "relaxed_in": "r²SCAN+rVV10", "starting_structure": "a calculated one from the Open Quantum Materials Database"}, "values": {"electron_mass_mₑ": 0.43, "electron_masses_by_direction_mₑ": {"along b": 0.41, "along a": 0.44, "along c": 0.45}, "electron_density_of_states_mass_mₑ": 1.0, "effective_density_of_conduction_states_at_300_K_per_cm3": 2.5e+19, "conduction_bottom_at": "zone-boundary point k = (0.5, 0, 0)", "distance_to_the_next_conduction_band_eV": 0.0, "hole_mass_mₑ": 0.86, "hole_masses_by_direction_mₑ": {"along b": 0.43, "along a": 1.7, "along c": 1.8}, "hole_density_of_states_mass_mₑ": 2.2, "effective_density_of_valence_states_at_300_K_per_cm3": 8.1e+19, "valence_top_at": "Γ", "distance_to_the_next_valence_band_eV": 0.0}, "ground_state": {"method": "r²SCAN+rVV10", "program": "dft", "energy_above_hull_meV_per_atom": 5, "magnetic_order": "none"}, "notes_on_the_results": {"notes": ["The conduction band comes within 0.02 eV of its bottom at Γ too.", "Two bands meet at the conduction bottom, to within 5 meV."]}, "run_times": {"this_property": ["r²SCAN+rVV10 single point with band energies, 2 runs (8 atoms, 36 k-points): 7 s (bands at 1 k-point) and 13 s (bands at 48 k-points) on 4 vCPUs (AMD EPYC).", "r²SCAN+rVV10 single point with band energies, 5 runs (8 atoms, 36 k-points): from 10 s (bands at 254 k-points) to 13 s (bands at 248 k-points) on 16 vCPUs (AMD EPYC), summing to 57 s.", "BoltzTraP2, band interpolation and Boltzmann transport (8 atoms, 8 bands, 736 irreducible k-points): 33 s on 4 vCPUs (AMD EPYC).", "Together these used 19 vCPU-minutes."]}}